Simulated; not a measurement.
{"formula": "Na2BrF8", "space_group": "C2/m", "property": "relaxed structure and formation energy", "method": {"name": "r²SCAN", "program": "dft", "known_error": "On oxides and halides in our tests, it missed measured formation enthalpies by 0.07 eV per atom and volumes by 1% on average. Its competing phases and elements may have used any of our builds. Put on one zero, their energies agreed within 0.13 meV per atom in nine of ten, but about one magnetic run in fifty ended in another state."}, "notes": ["A learned potential took the relaxation's first steps, and DFT finished it. No distortion of lower symmetry was looked for, except any that an order of spins or orbitals brings, so the crystal may be unstable against one.", "The hull is built from a list of measured and predicted phases of these elements, in the same method. Most of those were relaxed by a learned potential and then loosely by DFT, which in a few left the potential's cell as it was.", "A label such as F1 counts that element's sites, in the structure's order.", "The formation energy is relative to bcc Na, solid Br₂ and F₂ molecules.", "Our list of phases has no other structure of this formula, so none was compared.", "Where the moments lie on non-metals, the gap in r²SCAN can be far narrower than a hybrid functional's.", "r²SCAN can choose the wrong magnetic order, or give one to a crystal that really has none."], "caution": "Some of these results are doubtful; see the notes after them.", "structure": {"cell": {"a": 9.691, "b": 7.3, "c": 4.703, "beta": 112.41}, "sites": [["Na", "4i", 0.3359, 0, 0.6661], ["Br", "2a", 0, 0, 0], ["F", "4i", 0.1226, 0, 0.7777], ["F", "4i", 0.4245, 0, 0.2844], ["F", "8j", 0.1257, 0.1796, 0.2592]], "relaxed_in": "r²SCAN", "before_relaxation": {"source": "a calculated one from the Alexandria database", "space_group": "C2/m", "cell": {"a": 9.845, "b": 7.466, "c": 4.837, "beta": 111.91}, "sites": [["Na", "4i", 0.3361, 0, 0.6638], ["Br", "2a", 0, 0, 0], ["F", "4i", 0.1229, 0, 0.7815], ["F", "4i", 0.4254, 0, 0.2877], ["F", "8j", 0.1237, 0.1777, 0.2545]]}}, "values": {"formation_energy_eV_per_atom": -1.598, "energy_above_hull_meV_per_atom": 35, "cohesive_energy_eV_per_atom": 2.55, "band_gap_eV": 2.23, "gap_is_direct": false, "least_direct_gap_eV": 2.26, "density_g_per_cm3": 3.0, "volume_Å3_per_atom": 13.98, "magnetic_order": "ferromagnetic", "kind_of_order_is_decided_in_this_method": false, "net_moment_μB_per_formula_unit": 1.0, "dimensions_of_bonding": 3, "is_polar": false, "nearest_neighbours_Å": {"Br–F": 1.86, "F–F": 2.0, "Na–F": 2.24}, "neighbours": {"Na": "8 F at 2.24 to 2.70 Å", "Br": "6 F (2 at 1.86 and 4 at 1.89 Å) [BrF₆ octahedron]", "F1": "1 Br at 1.86 Å and 1 Na at 2.32 Å", "F2": "1 F at 2.00 Å and 3 Na (1 at 2.24, 1 at 2.27 and 1 at 2.70 Å)", "F3": "1 Br at 1.89 Å and 2 Na at 2.37 and 2.56 Å"}, "shortest_distances_of_other_pairs_Å": {"Na–Na": 3.52}, "lowest_mixture_of_other_formulas": [{"formula": "NaBrF6", "space_group": "R-3", "share_of_atoms": 0.727, "formation_energy_eV_per_atom": -1.502, "structure_is_from": "our own calculations"}, {"formula": "NaF", "space_group": "Fm-3m", "share_of_atoms": 0.182, "formation_energy_eV_per_atom": -2.951, "structure_is_from": "the Materials Project"}, {"formula": "F2", "space_group": "C2/c", "share_of_atoms": 0.091, "formation_energy_eV_per_atom": -0.048, "structure_is_from": "the Materials Project"}], "energy_above_that_mixture_meV_per_atom": 35}, "notes_on_the_results": {"notes": ["The lowest orders that were compared lie within 1 meV per magnetic atom of each other, so in this method the crystal would order only below about 10 K, if at all, unless other pairs of spins couple more strongly.", "Through its 8 F, Na shares edges with 4 Na and 1 Br, and corners with 2 Na and 3 Br. Through its 6 F, Br shares edges with 2 Na, and corners with 6 Na.", "The magnetic order is undecided, since the lowest states are too close to rank with confidence.", "The band gap is indirect, from the zone-boundary point k = (1, 0, 0) to the zone-boundary point k = (0, 0, 0.5). Both edges of the gap belong to the minority spin. The least direct gap within one spin lies at the zone-boundary point k = (0, 0, 0.5). Here k is in the reciprocal axes of the conventional cell."]}, "run_times": {"relaxation_and_ground_state": ["The learned potential PET-MAD, first guess at the structure, which DFT may not use (11 atoms): 11 s on 4 vCPUs (Intel Xeon).", "r²SCAN single point, 6 runs (11 atoms): from 9 s (75 k-points, light settings) to 13 s (75 k-points, spin-polarised, light settings) on 4 vCPUs (Intel Xeon), summing to 65 s.", "r²SCAN single point, 12 runs (spin-polarised): from 6 s (22 atoms, 40 k-points, light settings) to 36 s (22 atoms, 128 k-points) on 16 vCPUs (Intel Xeon), summing to 2.7 min.", "r²SCAN relaxation (11 atoms, 147 k-points, spin-polarised, 7 steps): 22 s on 16 vCPUs (Intel Xeon).", "r²SCAN single point (11 atoms, 75 k-points, spin-polarised, light settings): 94 s on 4 vCPUs (Intel Xeon).", "r²SCAN single point with band energies, 2 runs (11 atoms, 256 k-points, spin-polarised): 11 s (bands at 11 k-points) and 14 s (bands at 110 k-points) on 16 vCPUs (Intel Xeon).", "Together these used 67 vCPU-minutes."]}}